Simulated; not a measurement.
{"formula": "MgAg2In2", "space_group": "Pmmn", "property": "orbital make-up of the electronic states", "method": {"name": "r²SCAN, with Löwdin's projections of the states", "program": "our DFT code", "known_error": "In our tests on 61 crystals, our DFT code and VASP agreed within 0.05 eV on a centre and 1 point on a share nine times in ten, but another choice of orbitals often changes a share by 10 to 60% of itself, and typically moves a centre by 0.1 eV, or by 0.3 for an early metal's d and 0.7 for a metal's p."}, "notes": ["Our DFT code projects the states on free atoms' orbitals, made orthogonal by Löwdin's method, and our own script averages over energy, so counts and shares are approximate.", "A shell's centre is the mean energy of the middle 80% of its filled states, over all its element's atoms, and its marks are the means around their 10% and 90% points. Its count includes its share of the bonds, so a formally empty shell has one too.", "Energies are from the Fermi level, and states are counted down to −12 eV, or −17 for In 5s and In 5p. A shell may have gaps between its marks, so its centre is a mean and needn't be a level. Weight in a distant band can pull a mark far out, and the centre too.", "Densities of states are of both spins, and are converged to about 5%, except beside narrow peaks and in dips. Those at the Fermi level are averaged over about 0.1 eV, so beside a steep edge they take in its tail.", "The rest of the states lies in shells that aren't named, such as most elements' outer s, or in no orbital, as between the atoms. Most metals' empty p shells aren't projected on, so their neighbours' counts and shares take in part of that weight.", "These states are calculated without spin–orbit coupling, which would split In 5p."], "values": {"filled_shells": {"Ag 4d": {"electrons_per_atom": 9.8, "centre_eV": -5.55, "lower_mark_eV": -6.3, "upper_mark_eV": -4.7}, "In 5s": {"electrons_per_atom": 1.3, "centre_eV": -5.69, "lower_mark_eV": -8.2, "upper_mark_eV": -1.5}, "In 5p": {"electrons_per_atom": 2.5, "centre_eV": -2.91, "lower_mark_eV": -6.6, "upper_mark_eV": -0.5}}, "states_at_the_fermi_level_per_eV_per_atom": 0.27, "mean_states_per_eV_per_atom_in_ranges_from_the_fermi_level": {"−1.5 to 0 eV": 0.35, "−0.3 to 0 eV": 0.28, "0 to 0.3 eV": 0.27, "0 to 1.5 eV": 0.26}, "shares_at_the_fermi_level_percent": {"In 5p": 62, "In 5s": 11, "Ag 4d": 6, "the rest": 21}, "states_at_the_fermi_level_per_eV_per_atom_of_its_element": {"Ag 4d": 0.039, "In 5s": 0.075, "In 5p": 0.41}}, "structure": {"origin_choice": 2, "cell": {"a": 4.691, "b": 4.686, "c": 9.747}, "sites": [["Mg", "2a", 0.25, 0.25, 0.1744], ["Ag", "2b", 0.25, 0.75, 0.002], ["Ag", "2b", 0.25, 0.75, 0.3332], ["In", "2a", 0.25, 0.25, 0.5003], ["In", "2a", 0.25, 0.25, 0.8255]], "relaxed_in": "r²SCAN", "starting_structure": "a calculated one from the Alexandria database"}, "ground_state": {"method": "r²SCAN", "program": "our DFT code", "energy_above_hull_meV_per_atom": 1, "magnetic_order": "none"}, "notes_on_the_results": {"notes": ["Within 1.5 eV of the Fermi level the density of states, per eV and atom and averaged over about 0.1 eV, is highest (0.40) at −1.40 eV. Within 1.5 eV of the Fermi level it is lowest (0.20) at +0.70 eV."]}, "run_times": {"this_property": ["Our DFT code, r²SCAN single point with density of states (10 atoms, 256 k-points, 1,372-point k-mesh for the density of states): 25 s on 16 vCPUs (AMD EPYC)."]}}